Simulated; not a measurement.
{"title": "First ligand exchange, on θ-TaN(0001), with a full layer of NH in the places of the next N: HfCl₄ binds at N–H and loses Cl as HCl", "sort": "first ligand exchange", "process": "Steps of this sort occur in a precursor's half-cycle of atomic layer deposition. These molecules and this surface are one of many combinations that were calculated for comparison, and need not be a working process.", "equation": "N–H* + HfCl₄ → N–HfCl₃* + HCl", "notation": "A star marks what is bound to the surface.", "surface": "θ-TaN(0001), with a full layer of NH in the places of the next N", "molecules": ["HfCl₄, hafnium tetrachloride", "HCl, hydrogen chloride"], "series": [{"series": "on several surfaces: HfCl₄ binds at X–H and loses Cl as HCl", "what_changes": "the surface", "here": "θ-TaN(0001), with a full layer of NH in the places of the next N"}, {"series": "on θ-TaN(0001), with a full layer of NH in the places of the next N: MCl₄ binds at N–H and loses Cl as HCl", "what_changes": "the central atom M", "here": "Hf"}, {"series": "on θ-TaN(0001), with a full layer of NH in the places of the next N: HfL₄ binds at N–H and loses L as HL", "what_changes": "the ligand L", "here": "Cl"}], "method": {"slab": "The slab was cut from the bulk crystal, with 7 atomic layers, and Ta outermost on both sides. The lowest 3 are held at the bulk's places. The cell has r²SCAN+rVV10's own lattice constants. θ-TaN has the structure of WC, and isn't the usual hexagonal phase, ε. Barrier films are mostly cubic or amorphous. The full, ordered layer is an idealised ending. For this record DFT relaxed all but the 36 held atoms of the slab's 108 (Ta₄₈N₄₈H₁₂), in a periodic cell of 10.15 by 10.15 Å at 120° (0.89 nm²) that is 30 Å high.", "dft": "Plane-wave PAW DFT in our DFT code, with a cutoff of 510 eV (around which the plane waves fade out), a 3×3 mesh of k-points shifted from Γ by 0.5 and 0.5 of a step, Gaussian smearing of 0.2 eV and a dipole correction. Each gas is one molecule in a box, at the same cutoff. Structures were converged on r²SCAN+rVV10's own forces, to 0.03 eV/Å unless a doubt says otherwise, by our optimiser, in which a learned potential only chooses the next point. Each energy is then a single point with a search for lower electronic states, magnetic ones included. The values in rev-vdW-DF2 and RPBE are such single points on r²SCAN+rVV10's structures, and not those methods' own minima or saddles. RPBE has no dispersion term, so can put a state that dispersion binds, as it does a large adsorbed molecule, far too high.", "search": "Paths were searched with the potential PET-MAD (PET-MAD-S 1.6, learned from r²SCAN without spin), with D3(BJ) added. From 8 choices of reacting atoms it relaxed 195 poses with the bonds half made, tried to climb from 20 of them to saddles, and drove the bonds from 20 other starts, and found 32 paths, repeats included. The choices were of these sorts: at an NH bonded to three Ta, with that group's own hydrogen; at an NH bonded to three Ta, with the proton of a neighbour, an NH bonded to three Ta; at an NH bonded to three Ta, with that group's own hydrogen, from a start that also touches an NH bonded to three Ta. A second learned potential made 138 further searches for saddles and relaxed 200 poses of the adsorbed gas. 4 of the lowest paths were then tried in DFT. The record gives one that runs downhill from the gas if there is one, and otherwise the lowest, preferring those without side reactions. Each saddle has a negative curvature in DFT, and was followed down on both sides. A lower path, or another reaction altogether, may exist. Any barrier between the gas and the path's start wasn't searched for in DFT.", "zero_point_terms": "They are harmonic, from the vibrations of 14 atoms at and around the reacting bonds, with all the others held. Each is for r²SCAN+rVV10's own states, and needn't suit a method whose value is between others."}, "known_errors": ["This sort of step missed our check against measurements. Against 4 measured apparent activation energies, of silanes with silica's OH and of water with Al–CH₃, with zero-point terms added, r²SCAN+rVV10 was off by 0.27 eV on average (31% of their mean size), and too low in 2. On the same structures the error was 0.26 eV (30%) in HSE06-D3(BJ), 0.28 eV (33%) in rev-vdW-DF2, 0.48 eV (56%) in RPBE. Of 5 differences over 0.3 eV between those cases, r²SCAN+rVV10 had the right sign in 3, and was off by 0.45 eV (55%) on average. One reference was measured in supercritical CO₂, and one is our slope through two measured rates. No barrier of a metal precursor, or on a nitride, was checked. As a rough test of energies, one molecule's ligand exchanges in r²SCAN+rVV10 released this share of a whole cycle's measured heat, which includes the film's condensation: 72% for Al₂O₃.", "In 97 random steps of this kind, searched with one potential, a second search with twice the tries found a path more than 0.1 eV lower, or one with no barrier, in 16, where barriers averaged 0.9 eV. Three slower ones hadn't ended, and neither search can find a mechanism that wasn't among its routes.", "On our structures, mostly of non-metals, VASP's single points repeated 133 of r²SCAN+rVV10's barriers to 0.008 eV on average (1% of their mean size), and 159 reaction energies to 0.012 eV (1%). A finer k-mesh moved such values by under 0.01 eV on average (under 1%), and by 0.17 eV at most.", "Energies are electronic ones, extrapolated to no smearing, with no zero-point, thermal or entropy terms and no spin–orbit coupling. They hold for this slab and coverage, and the slab's size wasn't varied for this case."], "doubts": ["Some of these results are doubtful; see the notes after them."], "reacting_bonds": {"site_and_mechanism": "at an NH bonded to three Ta, with that group's own hydrogen, from a start that also touches an NH bonded to three Ta", "bonds_to_form": ["H96–Cl110", "Hf109–N95"], "bonds_to_break": ["N95–H96"], "pairs_that_the_search_drew_together": ["Hf109–N91"], "bonds_free_to_break_or_stay": ["Hf109–Cl110"]}, "outcome": "One saddle was found on the path. The path's largest rise is from the path's end to the products apart.", "values": [{"quantity": "barrier", "definition": "The energy of the saddle less that of the adsorbed complex. The path itself starts 0.06 eV above the latter, and no barrier between those two was calculated.", "eV": {"r²SCAN+rVV10": 0.43, "rev-vdW-DF2": 0.41, "RPBE": 0.46}, "agreement": "The slab's 2 methods with dispersion span 0.02 eV, or 5% of r²SCAN+rVV10's value.", "zero_point_term_to_add_eV": {"r²SCAN+rVV10": -0.16}}, {"quantity": "saddle's energy from the gas", "definition": "The energy of the saddle less that of the reactants apart. It's negative where the saddle lies below the gas's level.", "eV": {"r²SCAN+rVV10": -1.14, "rev-vdW-DF2": -0.69, "RPBE": 1.08}, "agreement": "The slab's 2 methods with dispersion agree on the sign, and span 0.45 eV, or 39% of r²SCAN+rVV10's value. RPBE, without dispersion, has the opposite sign to r²SCAN+rVV10.", "zero_point_term_to_add_eV": {"r²SCAN+rVV10": -0.13}}, {"quantity": "reverse barrier", "definition": "The energy of the saddle less that of the path's end.", "eV": {"r²SCAN+rVV10": 0.52, "rev-vdW-DF2": 0.53, "RPBE": 0.81}, "agreement": "The slab's 2 methods with dispersion span 0.01 eV, or 2% of r²SCAN+rVV10's value.", "zero_point_term_to_add_eV": {"r²SCAN+rVV10": -0.06}}, {"quantity": "largest rise", "definition": "Each method's own largest rise from one state to a later one, between the reactants and the products, among the states that it calculated. In r²SCAN+rVV10 it's from the path's end to the products apart.", "eV": {"r²SCAN+rVV10": 0.47, "rev-vdW-DF2": 0.43, "RPBE": 1.08}, "agreement": "The slab's 2 methods with dispersion span 0.04 eV, or 9% of r²SCAN+rVV10's value.", "zero_point_term_to_add_eV": {"r²SCAN+rVV10": -0.04}}, {"quantity": "adsorption energy", "definition": "The energy of the adsorbed complex less that of the reactants apart. It's negative where the gas binds, before it reacts. Only places near the reacting sites were searched.", "eV": {"r²SCAN+rVV10": -1.57, "rev-vdW-DF2": -1.11, "RPBE": 0.61}, "agreement": "The slab's 2 methods with dispersion agree on the sign, and span 0.46 eV, or 29% of r²SCAN+rVV10's value. RPBE, without dispersion, has the opposite sign to r²SCAN+rVV10.", "zero_point_term_to_add_eV": {"r²SCAN+rVV10": 0.02}}, {"quantity": "reaction energy", "definition": "The energy of the products apart less that of the reactants apart. It's negative where the step releases energy. The surface after was relaxed from this path's end, and may not be in its lowest form.", "eV": {"r²SCAN+rVV10": -1.19, "rev-vdW-DF2": -0.79}, "zero_point_term_to_add_eV": {"r²SCAN+rVV10": -0.12}}, {"quantity": "reaction energy before anything leaves", "definition": "The energy of the path's end less that of the reactants apart.", "eV": {"r²SCAN+rVV10": -1.66, "rev-vdW-DF2": -1.22}, "zero_point_term_to_add_eV": {"r²SCAN+rVV10": -0.08}}, {"quantity": "desorption energy of what leaves", "definition": "The energy of the products apart less that of the path's end. It includes the surface's relaxation afterwards, and no barrier to it was searched for.", "eV": {"r²SCAN+rVV10": 0.47, "rev-vdW-DF2": 0.43, "RPBE": 0.05}, "agreement": "The slab's 2 methods with dispersion agree on the sign, and span 0.04 eV, or 9% of r²SCAN+rVV10's value. RPBE, without dispersion, has the same sign as r²SCAN+rVV10.", "zero_point_term_to_add_eV": {"r²SCAN+rVV10": -0.04}}], "rate_constants": {"about": "log₁₀ of rates in s⁻¹ over one saddle at one site, by harmonic transition-state theory. Each takes its method's energies, and r²SCAN+rVV10's quantum vibrations of the atoms that the zero-point terms cover, with those under 50 cm⁻¹ raised to that. The spread is that of the methods with dispersion. It isn't the whole error, since tunnelling, other paths, anharmonic motion and the other atoms' entropy are left out. None is given where a barrier is too low for the theory, or from a molecule that the method binds by under 3kT. They haven't been checked against measurements, and aren't rates of growth or etching.", "tables": [{"of": "From the adsorbed complex over the saddle. The molecule can desorb instead, so this doesn't rank gases by how readily they react.", "rates": [{"celsius": 100, "log10_per_second": {"r²SCAN+rVV10": 9.0, "rev-vdW-DF2": 9.2, "RPBE": null}, "spread_in_decades": 0.2}, {"celsius": 200, "log10_per_second": {"r²SCAN+rVV10": 9.8, "rev-vdW-DF2": 10.0, "RPBE": null}, "spread_in_decades": 0.2}, {"celsius": 300, "log10_per_second": {"r²SCAN+rVV10": 10.4, "rev-vdW-DF2": 10.6, "RPBE": null}, "spread_in_decades": 0.2}, {"celsius": 400, "log10_per_second": {"r²SCAN+rVV10": 10.8, "rev-vdW-DF2": 10.9, "RPBE": null}, "spread_in_decades": 0.1}]}, {"of": "Backwards from the path's end over the saddle. The molecule can desorb instead, so this doesn't rank gases by how readily they react.", "rates": [{"celsius": 100, "log10_per_second": {"r²SCAN+rVV10": 5.5, "rev-vdW-DF2": 5.4, "RPBE": null}, "spread_in_decades": 0.1}, {"celsius": 200, "log10_per_second": {"r²SCAN+rVV10": 6.8, "rev-vdW-DF2": 6.7, "RPBE": null}, "spread_in_decades": 0.1}, {"celsius": 300, "log10_per_second": {"r²SCAN+rVV10": 7.6, "rev-vdW-DF2": 7.6, "RPBE": null}, "spread_in_decades": 0.0}, {"celsius": 400, "log10_per_second": {"r²SCAN+rVV10": 8.2, "rev-vdW-DF2": 8.2, "RPBE": null}, "spread_in_decades": 0.0}]}]}, "notes": ["A separate search over sites and conformers found no product of this equation alone that lies more than 0.05 eV below this path's.", "In rev-vdW-DF2 the atoms' moments differ much from r²SCAN+rVV10's in the surface before the step, the saddle, the path's end, the adsorbed complex and the surface after the step.", "RPBE's values are less sure, since the program warned of the saddle and the path's end (unconfirmed state).", "In RPBE the atoms' moments differ much from r²SCAN+rVV10's in the surface before the step, the saddle, the path's end, the adsorbed complex and the surface after the step."], "states": {"about": "All of these are r²SCAN+rVV10's, unless a key names another method. An atom's number is its place in the cell, and a bonded neighbour is any atom within about 1.3 times the sum of the covalent radii, which at a saddle can be a mere contact. Energies count from the surface before the step, with any arriving gas far away. An imaginary wavenumber is from DFT's curvature along a direction that the optimiser's model gave, so its size is a lower limit. Stiff vibrations are the harmonic ones above 1300 cm⁻¹, of the atoms around the reacting bonds alone. Atoms' moments are Hirshfeld's. Where a molecule has no bound empty level, its LUMO is a state of its box. The dipole is the whole cell's, and is positive where its positive end is on top.", "in_order": [{"state": "the surface before the step", "is": "a minimum", "lengths_Å": {"N95–H96": 1.01}, "stiff_vibrations_per_cm": [3527, 3528], "bonded_neighbours_Å": {"N91": "H92 1.01, Ta76 2.09, Ta79 2.09, Ta77 2.09", "N95": "H96 1.01, Ta82 2.09, Ta78 2.09, Ta79 2.09", "H96": "N95 1.01"}, "bader_charges_e": {"N91": -1.43, "N95": -1.43, "H96": 0.35}, "moments_muB": {"cell": 0.34, "N91": 0.02, "N95": 0.02, "H96": 0.0}, "work_function_eV": 2.92, "cell's_moment_by_method_muB": {"r²SCAN+rVV10": 0.3, "rev-vdW-DF2": 0.0, "RPBE": 0.0}, "dipole_e_Å": 1.13}, {"state": "the arriving gas", "is": "a molecule of HfCl₄", "lengths_Å": {"Hf109–Cl110": 2.3}, "bonded_neighbours_Å": {"Hf109": "Cl113 2.30, Cl110 2.30, Cl112 2.30, Cl111 2.30", "Cl110": "Hf109 2.30"}, "bader_charges_e": {"Hf109": 2.39, "Cl110": -0.6}, "homo_lumo_gap_eV": {"r²SCAN+rVV10": 5.88}}, {"state": "the adsorbed complex", "is": "a minimum off the path, the lowest that was found with the gas whole, which may lie at another site", "energy_eV": -1.57, "lengths_Å": {"Hf109–Cl110": 2.47, "Hf109–N95": 2.27, "Hf109–N89": 2.27}, "stiff_vibrations_per_cm": [3219, 3430], "bonded_neighbours_Å": {"N89": "H90 1.03, Ta76 2.13, Ta78 2.13, Ta75 2.21, Hf109 2.27", "N95": "H96 1.03, Ta79 2.13, Ta78 2.13, Ta82 2.21, Hf109 2.27", "Hf109": "N95 2.27, N89 2.27, Cl113 2.45, Cl111 2.45, Cl112 2.47, Cl110 2.47", "Cl110": "Hf109 2.47"}, "bader_charges_e": {"N89": -1.57, "N95": -1.57, "Hf109": 2.48, "Cl110": -0.67, "sum over the atoms from the gas": -0.19}, "moments_muB": {"cell": 0.78, "N89": 0.0, "N95": 0.0, "Hf109": 0.0, "Cl110": 0.0}, "work_function_eV": 6.24, "dipole_e_Å": -0.5, "other_bonds_since_the_reactants": "N89–Hf109 formed"}, {"state": "the path's start", "is": "a minimum", "energy_eV": -1.51, "lengths_Å": {"H96–Cl110": 2.0, "Hf109–N95": 2.28, "N95–H96": 1.05, "Hf109–N91": 2.42, "Hf109–Cl110": 2.53}, "other_bonds_since_the_reactants": "N89–Hf109 formed"}, {"state": "the saddle", "is": "a saddle", "energy_eV": -1.14, "lengths_Å": {"H96–Cl110": 1.5, "Hf109–N95": 2.19, "N95–H96": 1.42, "Hf109–N91": 2.28, "Hf109–Cl110": 3.36}, "angles_deg": {"N95–H96–Cl110": 175, "Hf109–Cl110–H96": 42, "H96–N95–Hf109": 84, "Cl110–Hf109–N95": 59}, "imaginary_wavenumber_per_cm": 662, "stiff_vibrations_per_cm": [3351], "bonded_neighbours_Å": {"N91": "H92 1.03, Ta79 2.13, Ta76 2.13, Ta77 2.18, Hf109 2.28", "N95": "Ta82 2.12, Ta78 2.15, Ta79 2.15, Hf109 2.19", "H96": "Cl110 1.50", "Hf109": "N95 2.19, N91 2.28, N89 2.28, Cl113 2.41, Cl112 2.42, Cl111 2.47", "Cl110": "H96 1.50"}, "bader_charges_e": {"N91": -1.57, "N95": -1.6, "H96": 0.41, "Hf109": 2.49, "Cl110": -0.55}, "moments_muB": {"cell": 0.94, "N91": 0.0, "N95": 0.02, "H96": 0.0, "Hf109": 0.0, "Cl110": 0.01}, "work_function_eV": 6.23, "dipole_e_Å": -0.49, "other_bonds_since_the_reactants": "N89–Hf109 formed"}, {"state": "the path's end", "is": "a minimum", "energy_eV": -1.66, "lengths_Å": {"H96–Cl110": 1.3, "Hf109–N95": 2.08, "N95–H96": 3.58, "Hf109–N91": 2.26, "Hf109–Cl110": 4.6}, "stiff_vibrations_per_cm": [2644, 3373], "bonded_neighbours_Å": {"N91": "H92 1.03, Ta79 2.14, Ta76 2.15, Ta77 2.19, Hf109 2.26", "N95": "Ta82 2.05, Ta79 2.11, Ta78 2.11, Hf109 2.08", "H96": "Cl110 1.30", "Hf109": "N95 2.08, N91 2.26, N89 2.29, Cl113 2.41, Cl112 2.45, Cl111 2.48", "Cl110": "H96 1.30"}, "bader_charges_e": {"N91": -1.56, "N95": -1.58, "H96": 0.35, "Hf109": 2.47, "Cl110": -0.36}, "moments_muB": {"cell": 0.94, "N91": 0.0, "N95": 0.02, "H96": 0.0, "Hf109": 0.01, "Cl110": 0.0}, "work_function_eV": 5.85, "dipole_e_Å": -0.3, "other_bonds_since_the_reactants": "N89–Hf109 formed"}, {"state": "the surface after the step", "is": "a minimum", "lengths_Å": {"Hf109–N95": 2.08, "Hf109–N91": 2.3}, "stiff_vibrations_per_cm": [3381], "bonded_neighbours_Å": {"N91": "H92 1.02, Ta79 2.13, Ta76 2.14, Ta77 2.19, Hf109 2.30", "N95": "Ta82 2.05, Ta79 2.10, Ta78 2.10, Hf109 2.08", "Hf109": "N95 2.08, N89 2.30, N91 2.30, Cl112 2.41, Cl113 2.41, Cl111 2.49"}, "bader_charges_e": {"N91": -1.56, "N95": -1.58, "Hf109": 2.47}, "moments_muB": {"cell": 0.92, "N91": 0.0, "N95": 0.02, "Hf109": 0.01}, "work_function_eV": 5.78, "cell's_moment_by_method_muB": {"r²SCAN+rVV10": 0.9, "rev-vdW-DF2": 0.0, "RPBE": 0.8}, "dipole_e_Å": -0.27, "other_bonds_since_the_reactants": "N89–Hf109 formed"}, {"state": "the leaving gas", "is": "a molecule of HCl", "lengths_Å": {"H96–Cl110": 1.28}, "stiff_vibrations_per_cm": [2971], "bonded_neighbours_Å": {"H96": "Cl110 1.28", "Cl110": "H96 1.28"}, "bader_charges_e": {"H96": 0.29, "Cl110": -0.29}, "homo_lumo_gap_eV": {"r²SCAN+rVV10": 7.77}}]}, "structures": {"about": "Positions in Å of the reacting groups and the atoms that hold them, with the vacuum along +z. The slab is periodic in its plane, so two bonded atoms may be printed a cell apart. The minima and saddles are r²SCAN+rVV10's.", "the path's start": "Ta76 0.00 2.93 14.64; Ta77 0.01 5.86 14.63; Ta78 2.53 1.46 14.64; Ta79 2.53 4.40 14.64; Ta82 5.05 2.93 14.62; N89 0.86 1.51 15.94; N91 0.86 4.34 15.94; H92 0.60 4.87 16.79; N95 3.35 2.93 15.93; H96 4.00 2.93 16.75; Hf109 1.84 2.93 17.64; Cl110 4.12 2.91 18.74; Cl111 -0.40 2.93 18.64; Cl112 1.89 0.64 18.63; Cl113 1.91 5.21 18.63", "the saddle": "Ta76 -0.01 2.93 14.64; Ta77 0.00 5.86 14.63; Ta78 2.54 1.47 14.66; Ta79 2.54 4.39 14.66; Ta82 5.03 2.93 14.65; N89 0.85 1.50 15.96; N91 0.86 4.36 15.96; H92 0.55 4.89 16.79; N95 3.39 2.93 15.99; H96 4.23 2.91 17.14; Hf109 1.78 2.93 17.47; Cl110 5.01 2.89 18.42; Cl111 -0.41 2.96 18.62; Cl112 2.27 0.92 18.72; Cl113 2.32 4.92 18.73", "the path's end": "Ta76 -0.01 2.93 14.65; Ta77 0.00 5.86 14.63; Ta78 2.54 1.47 14.64; Ta79 2.54 4.39 14.64; Ta82 5.02 2.93 14.67; N89 0.88 1.49 15.97; N91 0.87 4.37 15.98; H92 0.54 4.88 16.81; N95 3.38 2.93 15.89; H96 4.96 2.32 19.04; Hf109 1.93 2.95 17.39; Cl110 6.21 2.69 19.04; Cl111 -0.18 2.78 18.69; Cl112 2.99 1.22 18.76; Cl113 2.75 4.77 18.74"}, "notes_on_the_results": {"doubts": ["The program warned of the electronic state or energy of the path's start (unconfirmed state).", "The program warned of the electronic state or energy of the path's end (unconfirmed state).", "The program warned of the electronic state or energy of the adsorbed complex (unconfirmed state)."]}, "run_times": ["search for the step's paths with the learned potential PET-MAD and D3(BJ) (113 atoms): 4,171 s on 16 vCPUs (AMD EPYC).", "first guesses at the step's saddles with the learned potential PET-MAD and D3(BJ) (113 atoms): 207 s on 16 vCPUs (Intel Xeon).", "searches for saddles and their ends with a learned potential, and not DFT, 3 runs (113 atoms): 16 to 201 s each on one shared H100.", "turning groups about their bonds, with no energies: 2 s on 4 vCPUs (AMD EPYC).", "relaxations with a learned potential, and not DFT, 2 runs (111 to 113 atoms): 19 to 23 s each on one shared H100.", "checks of the proposed structures with the learned potential PET-MAD and D3(BJ), 2 runs (113 atoms): 49 to 399 s each on 8 vCPUs (AMD EPYC).", "r²SCAN+rVV10 relaxation in our DFT code, with the learned potential PET-MAD choosing the steps (108 atoms): 244 s on 16 vCPUs (Intel Xeon).", "r²SCAN+rVV10 single point in our DFT code, with a search for lower electronic states (108 atoms): 17,747 s on 16 vCPUs (Intel Xeon).", "r²SCAN+rVV10 relaxation of a molecule in our DFT code, with the learned potential PET-MAD choosing the steps, 2 runs (2 to 5 atoms): 16 to 24 s each on 8 vCPUs (AMD EPYC, Intel Xeon).", "r²SCAN+rVV10 single point of a molecule in our DFT code, with a search for lower electronic states, 2 runs (2 to 5 atoms): 28 to 34 s each on 8 vCPUs (AMD EPYC, Intel Xeon).", "r²SCAN+rVV10 search for saddles and their ends in our DFT code, with the learned potential PET-MAD choosing the steps (113 atoms): 16,222 s on 32 vCPUs (AMD EPYC).", "r²SCAN+rVV10 single point in our DFT code, with a search for lower electronic states, 8 runs (111 to 113 atoms): 2,453 to 12,618 s each on 32 vCPUs (AMD EPYC, Intel Xeon).", "r²SCAN+rVV10 relaxation in our DFT code, with the learned potential PET-MAD choosing the steps, 5 runs (111 to 113 atoms): 2,425 to 7,441 s each on 32 vCPUs (AMD EPYC, Intel Xeon).", "search for the lowest product with the learned potential PET-MAD and D3(BJ) (113 atoms): 391 s on 16 vCPUs (AMD EPYC).", "rev-vdW-DF2 single point of a molecule in our DFT code, with a search for lower electronic states, 2 runs (2 to 5 atoms): 14 to 20 s each on 8 vCPUs (AMD EPYC, AMD EPYC 9755).", "RPBE single point of a molecule in our DFT code, with a search for lower electronic states, 2 runs (2 to 5 atoms): 7 to 10 s each on 8 vCPUs (AMD EPYC, AMD EPYC 9755).", "rev-vdW-DF2 single point in our DFT code, with a search for lower electronic states (108 atoms): 679 s on 32 vCPUs (AMD EPYC 9755).", "RPBE single point in our DFT code, with a search for lower electronic states (108 atoms): 658 s on 32 vCPUs (AMD EPYC 9755).", "rev-vdW-DF2 single points on 4 structures in our DFT code, with a search for lower electronic states (113 atoms): 3,095 s on 32 vCPUs (AMD EPYC).", "RPBE single points on 4 structures in our DFT code, with a search for lower electronic states (113 atoms): 6,672 s on 32 vCPUs (Intel Xeon).", "r²SCAN+rVV10 force constants by finite differences in our DFT code, 4 runs (111 to 113 atoms): 5,177 to 14,824 s each on 32 vCPUs (AMD EPYC, AMD EPYC 9755, Intel Xeon).", "r²SCAN+rVV10 force constants by finite differences in our DFT code, 2 runs (2 to 5 atoms): 63 to 83 s each on 8 vCPUs (AMD EPYC, AMD EPYC 9755).", "r²SCAN+rVV10 force constants by finite differences in our DFT code (108 atoms): 6,560 s on 16 vCPUs (Intel Xeon)."]}